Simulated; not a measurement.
{"material": "amorphous Si₃₆B₃₅Al₂₉ oxide", "nominal_atomic_percent": {"Al": 10.82, "B": 13.06, "O": 62.69, "Si": 13.43}, "how_its_cells_were_made": "The learned potential PET-MAD-S 1.6 cooled 6 melts of about 100 atoms (starting temperature 4200 to 4400 K) at 120 K/ps, with its pressure corrected to DFT's, to 45% of their starting temperature, and then to 300 K in a few ps. VASP, in r²SCAN+rVV10 without spin, then relaxed each glass's atoms and volume at 0 K. Springs kept the hot anions from pairing. So fast a quench leaves more disorder than a real glass has, and the composition may really crystallise or unmix.", "cell": "Number 5 of 6. One cell's values scatter about the glass's.", "atoms_in_the_cell": {"Al": 11, "B": 13, "O": 62, "Si": 13}, "structure": {"method": "A learned potential's quench, last relaxed in r²SCAN+rVV10 by our DFT code.", "cubic_cell_side_angstrom": 10.914, "positions_angstrom": {"Al": [[0.89, 8.88, 8.74], [2.64, 3.38, 6.23], [5.26, 0.0, 8.74], [9.84, 10.49, 6.58], [5.8, 5.75, 6.17], [5.41, 6.73, 3.07], [9.5, 3.47, 4.44], [4.88, 10.31, 3.38], [2.26, 0.36, 10.09], [7.21, 3.66, 9.77], [9.32, 1.87, 1.64]], "B": [[4.93, 2.92, 8.08], [9.98, 7.92, 10.29], [3.28, 0.53, 5.42], [7.74, 10.25, 8.15], [8.45, 6.38, 9.31], [1.14, 2.18, 1.05], [1.21, 4.7, 0.54], [8.87, 1.64, 8.43], [0.45, 9.46, 0.55], [3.38, 5.63, 4.56], [7.13, 0.01, 1.67], [4.95, 5.29, 8.83], [7.35, 3.19, 5.83]], "O": [[3.56, 8.13, 5.93], [4.15, 4.01, 1.28], [2.47, 1.75, 5.23], [0.05, 5.04, 10.78], [2.63, 9.36, 3.74], [9.4, 7.51, 5.94], [4.49, 6.57, 1.62], [10.81, 9.63, 7.62], [8.46, 5.06, 9.87], [4.84, 9.81, 7.52], [6.22, 10.24, 0.91], [0.11, 1.01, 6.32], [7.88, 2.33, 8.94], [8.12, 6.47, 8.02], [0.99, 9.67, 1.77], [4.4, 0.36, 4.73], [6.96, 6.08, 2.96], [10.19, 1.96, 8.59], [8.26, 0.54, 1.28], [9.09, 5.86, 1.46], [1.16, 9.87, 10.34], [0.03, 7.56, 9.45], [2.7, 10.58, 6.27], [10.18, 8.81, 0.41], [9.11, 3.25, 0.62], [2.53, 8.79, 8.26], [6.62, 0.28, 3.06], [0.07, 1.49, 1.52], [1.76, 0.99, 8.56], [2.14, 1.55, 0.38], [5.64, 3.97, 8.83], [8.61, 0.41, 7.69], [8.71, 3.13, 5.94], [2.24, 5.59, 0.49], [5.98, 2.81, 2.78], [6.77, 7.18, 5.96], [0.77, 0.22, 3.92], [9.25, 5.07, 3.9], [4.01, 3.36, 7.22], [3.97, 10.74, 1.98], [2.78, 6.7, 3.91], [6.89, 10.47, 9.12], [1.25, 3.55, 1.26], [9.24, 9.94, 5.04], [6.6, 3.89, 0.43], [0.29, 8.51, 4.15], [4.06, 10.75, 10.16], [8.0, 9.11, 7.44], [5.25, 1.7, 0.54], [0.18, 2.8, 4.34], [4.79, 5.83, 4.61], [4.45, 5.66, 10.03], [6.59, 4.23, 6.19], [4.93, 8.45, 3.64], [1.2, 3.18, 7.17], [8.89, 7.71, 3.37], [4.95, 5.97, 7.7], [8.71, 7.4, 10.15], [5.19, 1.67, 8.38], [8.55, 2.28, 3.27], [6.74, 2.07, 5.18], [2.73, 4.62, 5.07]], "Si": [[3.42, 9.3, 7.06], [5.49, 3.13, 1.27], [9.64, 8.42, 4.61], [3.86, 5.49, 0.63], [3.42, 8.12, 4.35], [6.97, 1.87, 3.62], [1.09, 9.66, 3.36], [4.81, 0.17, 0.69], [8.04, 7.58, 6.83], [0.66, 1.81, 7.77], [9.46, 4.77, 0.35], [0.83, 1.48, 4.88], [8.55, 6.16, 2.96]]}}, "density": {"method": "The volume that VASP's r²SCAN+rVV10 gave after the learned potential's quench.", "known_error": "It was 4% from the measured density (root mean square) in 45 oxide glasses and dense films.", "g_per_cm3": 2.29}, "thermal_conductivity": {"method": "Calculated by the harmonic theory of Allen and Feldman, in r²SCAN+rVV10 without spin, by our plane-wave PAW DFT code. That relaxed the cell's atoms again at its volume, to 0.003 eV/Å, and found its force constants by perturbation theory, at 500 eV and Γ. They were interpolated to 4×4×4 wavevectors, with the long-ranged forces of the Born charges. A mode's diffusivity sums its couplings to the others by the heat flux, and we gave that sum's delta function a Gaussian's standard deviation of 1.6 meV, which is four spacings of the lower half of the modes. The modes have Bose–Einstein statistics, and the structure is frozen at every temperature. Anharmonicity, the long free paths of sound waves, any electrons' heat and a film's interfaces are left out.", "known_error": "It usually reads low, and it failed its check on films. For about 55 bulk oxide glasses at room temperature, it gave a median 0.8 of the measured value, and 0.65 to 1.1 for eight in ten. About a quarter of those were measured as diffusivities, which we multiplied by our own heat capacities. For 19 oxide and nitride films the median was 0.8 too, but that range was 0.5 to 1.6, and it predicted the changes between one laboratory's films no better than assuming none. In–Zn and In–Ga–Zn oxides read 0.45 to 0.75, and no oxide of Hf or Zr could be checked. Other temperatures are nearly unchecked, and the cold values can be much lower still, as Si₃N₄'s was at 100 K.", "at_300_k_w_per_m_k": 0.759, "along_x_y_and_z_at_300_k_w_per_m_k": [0.802, 0.687, 0.788], "by_temperature_w_per_m_k": {"100 K": 0.375, "150 K": 0.518, "200 K": 0.622, "250 K": 0.699, "300 K": 0.759, "400 K": 0.842, "500 K": 0.895, "600 K": 0.93}}, "dielectric_response": {"method": "Perturbation theory in r²SCAN+rVV10 by our DFT code, on a shifted 2×2×2 mesh, with the ions' part from the harmonic modes at Γ. One soft mode can dominate that part in a cell.", "known_error": "These weren't themselves checked against measurements. In 356 oxide cells both constants were a median 2% above those of a method in VASP, whose static constant erred by about 25% against measured oxides. That one was 1.6 to 1.8 times too high for five of nine films with much La or Zr, and only 0.4 to 0.6 of the four highest measured constants, those of Nb₂O₅, SrTa₂O₆, LaLuO₃ and a bismuth borate.", "electronic_dielectric_constant": 2.28, "static_dielectric_constant": 4.67, "mean_born_charges_e": {"Al": 2.73, "B": 2.17, "O": -1.6, "Si": 3.17}}, "run_times": ["r²SCAN+rVV10 relaxation, perturbation theory with a field and Allen–Feldman sums in our DFT code (99 atoms): 395 s on 16 vCPUs (AMD EPYC)."]}